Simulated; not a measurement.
{"formula": "NaLaMgWO6", "space_group": "C2/m", "property": "elastic stiffness", "method": {"name": "r²SCAN, from the stresses under small strains with the atoms relaxed, at 0 K", "program": "dft", "known_error": "In our tests of r²SCAN on semiconductors and insulators without moments, the bulk modulus was typically 6% from the measured one (167 crystals), and the shear modulus 4%, mostly too high (57)."}, "notes": ["The values leave out spin–orbit coupling.", "The remaining notes are on the crystal's structure and ground state.", "In a wide-gap oxide of Ti, V, Nb, Ta, Mo or W, the gap in r²SCAN is typically 0 to 15% below the measured edge of absorption, by our tests."], "caution": "Some of these results are doubtful; see the notes after them.", "values": {"bulk_modulus_GPa": null, "shear_modulus_GPa": null, "young_modulus_GPa": null, "poisson_ratio": null, "elastically_stable": null, "elastic_constants_GPa": null, "density_g_per_cm3": 6.44}, "structure": {"cell": {"a": 7.768, "b": 7.857, "c": 7.874, "beta": 90.13}, "sites": [["Na", "4g", 0, 0.248, 0], ["La", "4h", 0, 0.2469, 0.5], ["Mg", "4i", 0.252, 0, 0.7547], ["W", "4i", 0.2486, 0, 0.2331], ["O", "4i", 0.0101, 0, 0.2062], ["O", "4i", 0.1969, 0, 0.4941], ["O", "4i", 0.3027, 0, 0.009], ["O", "4i", 0.4902, 0, 0.3083], ["O", "8j", 0.2517, 0.2406, 0.2671]], "relaxed_in": "r²SCAN", "starting_structure": "a measured one from the Crystallography Open Database"}, "ground_state": {"method": "r²SCAN", "program": "dft", "energy_above_hull_meV_per_atom": 0, "magnetic_order": "none"}, "notes_on_the_results": {"notes": ["A strain of about 1% moves atoms by up to 0.38 Å, too far for the stresses to be taken as linear in it, so there are no reliable elastic constants. The crystal is very soft along that motion, or unstable. Atoms of the site O5, counting that element's sites in the structure's order, move furthest, one of them roughly along [10−1], under the strain ε₂ = −1%, ε₄ = +1.5% (x along a and y in the plane of a and b).", "A linear fit to the stresses all the same gives, in GPa, C₁₁ = 239, C₁₂ = 94.3, C₁₃ = 79.1, C₂₂ = 232, C₂₃ = 97.7, C₃₃ = 218, C₄₄ = 57.6, C₅₅ = 71.9, C₆₆ = 61.8, C₁₅ = −1.4, C₂₅ = 0.4, C₃₅ = −0.3, C₄₆ = 22.6 (atoms relaxed under strains of about 1%, x along a and y in the plane of a and b). Hill's mean of those gives a bulk modulus of 137 GPa and a shear modulus of 63.5 GPa. These numbers may be far off, and don't count as results."]}, "run_times": {"this_property": ["r²SCAN relaxation in a fixed cell for the elastic constants, 4 runs (20 atoms, 72 k-points): from 11 s (6 steps) to 38 s (9 steps) on 16 vCPUs (AMD EPYC), summing to 78 s.", "r²SCAN relaxation in a fixed cell for the elastic constants, 3 runs (20 atoms, 72 k-points): from 43 s (6 steps) to 2.2 min (10 steps) on 4 vCPUs, summing to 4.0 min.", "r²SCAN relaxation in a fixed cell for the elastic constants (20 atoms, 72 k-points, 10 steps): 5 s on one H100 GPU.", "Together these used 37 vCPU-minutes and 5 s of an H100."]}}